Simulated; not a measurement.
{"formula": "Hf3Co2Pd", "space_group": "P4/mmm", "property": "plasma frequency and Fermi velocity", "method": {"name": "r²SCAN", "program": "The DFT code and BoltzTraP2 26.3.1", "known_error": "In our tests on 28 metals, its plasma frequencies missed the measured ones by 13% in the median and were mostly too high, most of all in the magnets Fe and FeSn, at 1.7 and 2.6 times the measured."}, "notes": ["BoltzTraP2 interpolated the bands from 720 irreducible k-points. The sums over the Fermi surface are at 300 K, without spin–orbit coupling. The plasma frequency is Drude's, unscreened. All electrons are taken to have one mean free path λ, which isn't calculated. Correlations that make electrons heavier are left out.", "These are the figures of the magnetic order that is given, and can change much with that order.", "The remaining notes are on the crystal's structure and ground state.", "r²SCAN puts the magnetic metals Cr, Fe and Co too low in energy beside many of their compounds, so one that has been made can seem unstable, most of all where that element is among its competing phases.", "r²SCAN can give a metal moments that are too large, or that the real one lacks, and can choose the wrong order."], "structure": {"cell": {"a": 3.175, "c": 9.912}, "sites": [["Hf", "1a", 0, 0, 0], ["Hf", "2g", 0, 0, 0.32], ["Co", "2h", 0.5, 0.5, 0.1598], ["Pd", "1d", 0.5, 0.5, 0.5]], "relaxed_in": "r²SCAN", "starting_structure": "a calculated one from the Alexandria database"}, "values": {"plasma_frequency_eV": 3.83, "rms_fermi_velocity_1e5_m_per_s": 3.92, "resistivity_times_mean_free_path_1e-16_ohm_m2": 14.4, "lowest_plasma_frequency_eV": 2.0, "highest_plasma_frequency_eV": 4.47, "resistivity_times_mean_free_path_along_best_axis_1e-16_ohm_m2": 10.9, "resistivity_times_mean_free_path_along_worst_axis_1e-16_ohm_m2": 41.2}, "ground_state": {"method": "r²SCAN", "program": "dft", "energy_above_hull_meV_per_atom": 36, "magnetic_order": "antiferromagnetic"}, "notes_on_the_results": {"notes": ["The plasma frequency is 4.47 eV in the ab plane and 2.00 along c, with a root mean square of 3.83. On their own k-mesh, these sums have 0.61 states per eV and atom at the Fermi level.", "The resistivity times λ is 10.9 × 10⁻¹⁶ Ω m² in the ab plane and 41.2 along c, with a harmonic mean of 14.4."]}, "run_times": {"this_property": ["r²SCAN single point with band energies, 8 runs (12 atoms, 484 k-points, spin-polarised): from 32 s (bands at 63 k-points) to 92 s (bands at 320 k-points) on 16 vCPUs (AMD EPYC), summing to 9.0 min.", "BoltzTraP2, band interpolation and Boltzmann transport, 4 runs (12 atoms, 14 bands): from 6 s (126 irreducible k-points) to 19 s (720 irreducible k-points) on 4 vCPUs (Intel Xeon), summing to 40 s.", "Together these used 2.5 vCPU-hours."]}}